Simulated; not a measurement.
{"formula": "C10H16O2", "space_group": "Cc", "property": "Bader charges", "method": {"name": "r²SCAN+rVV10, with Bader's analysis of the density", "program": "our DFT code", "known_error": "In our tests on over 100 crystals, our DFT code's and VASP's mean charges of an element differed by 0.01 e in the median, and by about 0.3 e at most, in perchlorates, where our DFT code's match a calculation with all the electrons."}, "notes": ["Sites are numbered by element in the order of the structure's list, and are given only where an element's atoms differ by 0.05 e or more.", "A Bader charge is not an oxidation state: in a salt it's usually smaller, and in an alloy it also counts how the atoms share the space.", "Our own script averages the atoms' charges, and gives any maximum of the density on a bond between two like atoms of a non-metal or metalloid to those atoms.", "The remaining notes are on the crystal's structure and ground state.", "In a crystal of molecules, the gap in r²SCAN+rVV10 was typically 35 to 45% narrower than by G₀W₀ in our tests."], "structure": {"cell": {"a": 16.538, "b": 5.752, "c": 10.783, "beta": 125.23}, "sites": [["C", "4a", 0, 0.005, 0], ["C", "4a", 0.0429, 0.098, 0.9168], ["C", "4a", 0.0528, 0.2179, 0.586], ["C", "4a", 0.1539, 0.1371, 0.0275], ["C", "4a", 0.1637, 0.1779, 0.6963], ["C", "4a", 0.2116, 0.0807, 0.6209], ["C", "4a", 0.2138, 0.2578, 0.5173], ["C", "4a", 0.3185, 0.2878, 0.5645], ["C", "4a", 0.3217, 0.0191, 0.7374], ["C", "4a", 0.3722, 0.0708, 0.6576], ["H", "4a", 0.0093, 0.1373, 0.0808], ["H", "4a", 0.0078, 0.2629, 0.8611], ["H", "4a", 0.0246, 0.2797, 0.6504], ["H", "4a", 0.0277, 0.0244, 0.328], ["H", "4a", 0.0402, 0.3558, 0.5068], ["H", "4a", 0.1674, 0.2721, 0.1092], ["H", "4a", 0.1755, 0.0439, 0.7787], ["H", "4a", 0.1802, 0.4624, 0.8111], ["H", "4a", 0.1859, 0.2029, 0.9696], ["H", "4a", 0.3216, 0.3229, 0.4682], ["H", "4a", 0.3304, 0.1617, 0.2743], ["H", "4a", 0.3529, 0.1302, 0.8373], ["H", "4a", 0.347, 0.4433, 0.6374], ["H", "4a", 0.3599, 0.0722, 0.0813], ["H", "4a", 0.4204, 0.4738, 0.9209], ["H", "4a", 0.452, 0.0964, 0.7363], ["O", "4a", 0.1419, 0.3552, 0.4089], ["O", "4a", 0.2152, 0.3848, 0.7743]], "relaxed_in": "r²SCAN+rVV10", "starting_structure": "a measured one from the Crystallography Open Database"}, "values": {"mean_charges_e": {"C": 0.16, "H": 0.05, "O": -1.21}, "charges_of_unlike_sites_e": {"C1": 0.02, "C2": 0.02, "C3": 0.0, "C4": 0.0, "C5": 0.54, "C6": 0.01, "C7": 1.0, "C8": -0.04, "C9": 0.0, "C10": 0.01, "H1": -0.01, "H2": 0.0, "H3": 0.0, "H4": 0.01, "H5": 0.02, "H6": 0.04, "H7": -0.01, "H8": 0.61, "H9": 0.01, "H10": 0.06, "H11": 0.01, "H12": 0.02, "H13": 0.05, "H14": 0.0, "H15": 0.0, "H16": 0.03}, "mean_basin_volumes_Å3": {"C": 7.7, "H": 6.2, "O": 16.3}}, "ground_state": {"method": "r²SCAN+rVV10", "program": "our DFT code", "energy_above_hull_meV_per_atom": 105, "magnetic_order": "none"}, "notes_on_the_results": {"notes": ["The remaining notes are on the crystal's structure and ground state.", "Its volume ends 6% smaller than in the measured structure from which it began. The calculation leaves out thermal and zero-point expansion."]}, "run_times": {"this_property": ["Our DFT code, r²SCAN+rVV10 single point with Bader charges (56 atoms, 108 k-points): 34 s on 16 vCPUs (Intel Xeon)."]}}